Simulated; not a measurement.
{"formula": "Bi2O2S", "space_group": "P-3m1", "property": "effective masses", "method": {"name": "r²SCAN without spin–orbit coupling or phonons, as the bare bands' conductivity masses, averaged over each edge's carriers at 300 K", "program": "The DFT code and BoltzTraP2 26.3.1", "known_error": "Without spin–orbit coupling, masses in compounds of Tl, Pb, Bi, Po or At can be far off, and in our tests on two lead chalcogenides were about four times the measured ones or more."}, "notes": ["A carrier's mass is the harmonic mean over directions.", "The distance to the next band is the least at one k-point, among the states within 0.1 eV of the edge.", "Spin–orbit coupling on its heavy atoms can change the masses markedly.", "Coordinates of k are in the reciprocal axes of the conventional cell.", "The remaining notes are on the crystal's structure and ground state.", "Without spin–orbit coupling, the gap in r²SCAN of a compound of Pb, Bi or Po can be far wider than the real one, as it is in PbTe and Bi₂Te₃.", "With spin–orbit coupling a gap in r²SCAN is usually too narrow, so it needn't be nearer the real one than the gap without."], "caution": "Some of these results are doubtful; see the notes after them.", "values": {"electron_mass_mₑ": 0.31, "electron_masses_by_direction_mₑ": {"in the ab plane": 0.29, "along c": 0.37}, "electron_density_of_states_mass_mₑ": 1.2, "effective_density_of_conduction_states_at_300_K_per_cm3": 3.4e+19, "conduction_bottom_at": "near k = (0.19, 0.19, 0)", "distance_to_the_next_conduction_band_eV": 1.98, "hole_mass_mₑ": 1.1, "hole_masses_by_direction_mₑ": {"in the ab plane": 0.92, "along c": 1.7}, "hole_density_of_states_mass_mₑ": 2.2, "effective_density_of_valence_states_at_300_K_per_cm3": 8.2e+19, "valence_top_at": "Γ", "distance_to_the_next_valence_band_eV": 0.75}, "structure": {"cell": {"a": 3.964, "c": 6.794}, "sites": [["Bi", "2d", "1/3", "2/3", 0.2788], ["O", "2d", "1/3", "2/3", 0.6205], ["S", "1a", 0, 0, 0]], "relaxed_in": "r²SCAN", "starting_structure": "a calculated one from the Open Quantum Materials Database"}, "ground_state": {"method": "r²SCAN", "program": "dft", "energy_above_hull_meV_per_atom": 40, "magnetic_order": "none"}, "notes_on_the_results": {"notes": ["HSE06 puts the conduction bottom at L, so the electrons' masses may differ from these.", "The remaining notes are on the crystal's structure and ground state.", "The crystal lies 40 meV per atom above another structure of this formula, one from the Materials Project in space group Pnnm."]}, "run_times": {"this_property": ["r²SCAN single point with band energies, 6 runs (5 atoms, 144 k-points): from 5 s (bands at 1 k-point) to 23 s (bands at 320 k-points) on 4 vCPUs (AMD EPYC), summing to 82 s.", "BoltzTraP2, band interpolation and Boltzmann transport (5 atoms, 2 bands, 584 irreducible k-points): 9 s on 4 vCPUs (Intel Xeon).", "Together these used 6.1 vCPU-minutes."]}}